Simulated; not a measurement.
{"formula": "Ca2AuSb", "space_group": "Fm-3m", "property": "point defect", "of": {"defect": "Ge on Sb's site"}, "method": {"name": "r²SCAN+rVV10 supercell at one k-point, searched from several starting structures in PBEsol, corrected for its size, and set against HSE06's band edges", "program": "VASP 6.6.1, with our DFT code for the band edges and the permittivity, and pydefect 0.10.1 for the correction", "known_error": "Twenty-four acceptors' levels were 0.26 eV from measured ones on average, and mostly too deep; formation energies were 0.5 eV off for Schottky and Frenkel pairs, nearly all in halides, and a like calculation of neutral oxygen vacancies was 0.8 eV off."}, "notes": ["Only the nearest neighbours are listed, so longer bonds may be left out.", "The remaining notes are on the crystal's structure and ground state.", "The ground state's two gaps alone don't show whether spin–orbit coupling has inverted the bands.", "Without spin–orbit coupling, a narrow gap in r²SCAN+rVV10 of a compound of Sb, Te, Hg or Tl can be too wide as well as too narrow.", "With spin–orbit coupling a gap in r²SCAN+rVV10 is usually too narrow, unless the bands are inverted, so it needn't be nearer the real one than the gap without."], "caution": "Some of these results are doubtful; see the notes after them.", "structure": {"cell": {"a": 7.446}, "sites": [["Ca", "8c", 0.25, 0.25, 0.25], ["Au", "4a", 0, 0, 0], ["Sb", "4b", 0.5, 0.5, 0.5]], "relaxed_in": "r²SCAN+rVV10", "starting_structure": "a calculated one from the Open Quantum Materials Database"}, "values": {"host_band_gap_eV": 0.36, "stable_charges": [0, -1], "transition_levels": [{"charges": "0/-1", "above_valence_band_eV": 0.0, "below_conduction_band_eV": 0.36, "kind": "shallow acceptor"}], "formation_energy_with_fermi_level_at_valence_band_top_eV": {"0": 0.36, "-1": 0.36}, "formation_energy_with_fermi_level_in_mid_gap_eV": 0.18, "growth_for_these_energies": {"favours_the_defect": "most", "chemical_potentials_from_elements_at_0_K_eV": {"Ge": -0.61, "Sb": -1.13}, "in_equilibrium_with": ["the phases into which the crystal would decompose, in its place", "solid CaAu₂ from the Materials Project", "solid Ca₅AuSb₃ from our own calculations", "solid Ca₃Au₅ from Alexandria", "solid CaAuGe from the Materials Project"]}}, "ground_state": {"method": "r²SCAN+rVV10", "program": "our DFT code", "energy_above_hull_meV_per_atom": 43, "magnetic_order": "none"}, "notes_on_the_results": {"notes": ["Charges from +1 to −1 were calculated, in a supercell of 48 atoms whose images lie 10.5 Å apart. There, at one mean-value k-point, away from Γ, VASP relaxed nine defect structures with PBEsol, and then, with r²SCAN+rVV10, the best at each charge that the defect held. A relaxation stops, often at its first step in the second functional, once it is predicted to gain under 4 meV more in the first or 8 meV in the second, and that gain is counted. One that runs out of steps may have up to 50 meV left. The size correction (after Kumagai and Oba) uses a static permittivity of 47. Across a direct gap of only 0.50 eV that permittivity may be too large, and so the correction too small.", "Aligned by the mean electrostatic potential, HSE06's valence-band top lies 0.06 eV above r²SCAN+rVV10's, and its conduction-band bottom 0.04 eV below r²SCAN+rVV10's, whose gap is 0.46 eV with the supercell's settings. These values leave out spin–orbit coupling, which narrows the ground state's gap by 0.38 eV. Unless it is said below, a deep level stays put while those edges move, so its depth changes by that edge's shift.", "The level (0/−1) is shallow: no deeper state of its hole was found by a search that began in PBEsol, and a hydrogen-like model with a calculated band mass of 0.1 free-electron masses binds it by under 0.01 eV.", "At a charge of −1, it has 8 Ca at 3.15 Å and 6 Au at 3.65 to 3.68 Å, where Sb had 8 Ca at 3.22 Å and 6 Au at 3.72 Å.", "These energies put the crystal 43 meV per atom above its competing phases of other formulas, so it is taken as level with them, which narrows the chemical potentials' range or fixes them.", "With the Fermi level at the valence-band top, the formation energy is 1.33 eV at a charge of +1. By these runs that charge is never stable, and in a larger cell the defect may not keep it.", "The remaining notes are on the crystal's structure and ground state.", "Another structure of this formula, one from our own calculations in space group P2_1/m, lies 42 meV per atom below the crystal."]}, "run_times": {"this_property": ["Our DFT code, r²SCAN single point, 2 runs (4 atoms): 5 s (5×5×5 k-mesh) and 6 s (7×7×7 k-mesh) on 4 vCPUs (AMD EPYC).", "Our DFT code, r²SCAN single point with band energies, 4 runs (4 atoms, 6×6×6 k-mesh): from 6 s (bands at 18 k-points) to 7 s (bands at 21 k-points) on 4 vCPUs (AMD EPYC), summing to 26 s.", "Our DFT code, HSE06 single point with band energies (4 atoms, 5×5×5 k-mesh, bands at 3 k-points): 13 s on 16 vCPUs (AMD EPYC).", "Our DFT code, r²SCAN single point with band energies (4 atoms, 6×6×6 k-mesh, bands at 4 k-points): 6 s on 4 vCPUs (Intel Xeon).", "Our DFT code, r²SCAN DFPT Γ-point phonons, permittivity and Born charges with their ground state (4 atoms, 7×7×7 k-mesh, 11×11×11 k-mesh for the density and further k-points of its own for the field's response): 2.2 min on 4 vCPUs (Intel Xeon).", "pydefect, finite-size charge corrections, 8 runs: 2 s each on 4 vCPUs (Intel Xeon), summing to 16 s.", "Its runs, timed or not, include those on the perfect crystal, and any on an element, but not those behind its hull of competing phases."]}}